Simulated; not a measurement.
{"formula": "La2NiRhSn4", "space_group": "Amm2", "property": "electric field gradients and quadrupole couplings", "method": {"name": "r²SCAN", "program": "our DFT code", "known_error": "In our tests on 74 crystals, 83 quadrupole couplings of various elements lay typically 10% from the measured ones, and within 25% four times in five, though small ones can be far off."}, "notes": ["The gradients are for atoms at rest. Vzz is the tensor's principal value of largest size. A coupling is the size of eQVzz/h, for the isotope's tabulated quadrupole moment Q (Stone, IAEA, INDC(NDS)-0833, 2021). A site's number counts its element's sites in the structure's order.", "Spin–orbit coupling is left out, which can move the gradients at and beside Sn. In our tests it moved some heavy elements' by next to nothing, and Bi's in Bi₂Se₃ by over half.", "The gradient at Ni is less sure than the known error says. In our repeats of gradients over 0.3 × 10²¹ V/m² that passed our other checks, our DFT code's and VASP's sizes differed by over a quarter at 17 of 48 sites of Ni and 12 of 44 of Ir, against 4% of all others."], "values": {"sites": {"La1": {"Vzz_1e21_V_per_m2": 6.39, "asymmetry": 0.36, "Vzz_axis": "along c (towards a neighbouring Ni)", "isotope": "139La", "quadrupole_coupling_size_MHz": 31.8, "highest_NQR_line_MHz": 6.73}, "La2": {"Vzz_1e21_V_per_m2": 3.59, "asymmetry": 0.65, "Vzz_axis": "along c", "isotope": "139La", "quadrupole_coupling_size_MHz": 17.9, "highest_NQR_line_MHz": 3.66}, "Ni": {"Vzz_1e21_V_per_m2": -1.42, "asymmetry": 0.07, "isotope": "61Ni", "quadrupole_coupling_size_MHz": 5.56, "highest_NQR_line_MHz": 2.78}, "Rh": {"Vzz_1e21_V_per_m2": -0.94, "asymmetry": 0.06}, "Sn1": {"Vzz_1e21_V_per_m2": -11.3, "asymmetry": 0.49}, "Sn2": {"Vzz_1e21_V_per_m2": 11.1, "asymmetry": 0.1}, "Sn3": {"Vzz_1e21_V_per_m2": 10.3, "asymmetry": 0.04}, "Sn4": {"Vzz_1e21_V_per_m2": -11.4, "asymmetry": 0.4}}}, "structure": {"cell": {"a": 4.587, "b": 4.556, "c": 18.557}, "sites": [["La", "2a", 0, 0, 0], ["La", "2b", 0.5, 0, 0.222], ["Ni", "2a", 0, 0, 0.7915], ["Rh", "2b", 0.5, 0, 0.4293], ["Sn", "2a", 0, 0, 0.3579], ["Sn", "2a", 0, 0, 0.6584], ["Sn", "2b", 0.5, 0, 0.5672], ["Sn", "2b", 0.5, 0, 0.8566]], "relaxed_in": "r²SCAN", "starting_structure": "a calculated one from the Open Quantum Materials Database"}, "ground_state": {"method": "r²SCAN", "program": "our DFT code", "energy_above_hull_meV_per_atom": 0, "magnetic_order": "none"}, "repeats": [{"of": "a calculation of field gradients", "report": ["Electric field gradients at La, by VASP in r²SCAN, for the crystal at rest. Vzz is the tensor's principal value of largest size, in 10²¹ V/m², and η its asymmetry. C_Q is the size of eQVzz/h, for ¹³⁹La, which has spin 7/2 and Q = +206 mb. Every atom is held where it was in our DFT code's calculation of the field gradients.", "La1: Vzz = +6.10 along c (towards a neighbouring Ni) and η = 0.35, so ¹³⁹La has C_Q = 30.4 MHz and its highest NQR line at 6.43 MHz.", "La2: Vzz = +3.44 along c and η = 0.64, so ¹³⁹La has C_Q = 17.1 MHz and its highest NQR line at 3.51 MHz.", "Of these sites La1 counts, since its gradient is the largest.", "Vzz at other sites: Ni −1.29, Rh −0.95, Sn1 −11.0, Sn2 +10.6, Sn3 +9.83, Sn4 −11.1.", "Spin–orbit coupling is left out, which can move the gradients at and beside Sn.", "In our tests in r²SCAN, gradients of over 10²¹ V/m² differed between the two codes by 2.5% in the median, and by 14% or more at one site in ten.", "The number of sites follows from the structure, which the repeat holds, so it isn't checked."]}], "notes_on_the_results": {"notes": ["At Ni, Rh, Sn1, Sn2, Sn3 and Sn4, a coarser mesh of k-points may change the gradient by up to a quarter, or by 0.04 × 10²¹ V/m² where it is small."]}, "run_times": {"this_property": ["Our DFT code, r²SCAN single point with electric field gradients, 2 runs (8 atoms): 26 s (1,050 k-points) and 50 s (1,944 k-points) on 16 vCPUs (AMD EPYC)."]}}